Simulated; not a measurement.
{"formula": "C28H22N2O18Sm2", "space_group": "P-1", "property": "point defect", "of": {"defect": "Cl on O's site", "site": ["O", "2i", 0.0178, 0.2132, 0.5733]}, "method": {"name": "r²SCAN+rVV10 supercell at one k-point, searched from several starting structures in PBEsol, corrected for its size, and set against HSE06's band edges", "program": "VASP 6.6.1, with our DFT code for the band edges and the permittivity, and pydefect 0.10.1 for the correction"}, "notes": ["Only the nearest neighbours are listed, so longer bonds may be left out.", "The remaining notes are on the crystal's structure and ground state.", "Sm is calculated as trivalent, with its 4f electrons held in the core, so their moment and levels are left out. Its PAW file is pslibrary's, regenerated with an added f projector that was set by agreement with VASP.", "Sm's empty 4f level may really lie below the conduction band, and narrow the gap.", "The gap in r²SCAN+rVV10 is usually too narrow, unless a real 4f level lies inside it."], "caution": "Some of these results are doubtful; see the notes after them.", "structure": {"cell": {"a": 7.218, "b": 8.42, "c": 11.875, "alpha": 74.45, "beta": 87.19, "gamma": 85.75}, "sites": [["N", "2i", 0.0102, 0.2074, 0.0659], ["H", "2i", 0.0885, 0.1143, 0.5622], ["H", "2i", 0.062, 0.1008, 0.3551], ["H", "2i", 0.1059, 0.3753, 0.8492], ["H", "2i", 0.0941, 0.305, 0.5313], ["H", "2i", 0.1387, 0.7251, 0.7969], ["H", "2i", 0.1827, 0.1319, 0.9399], ["H", "2i", 0.2072, 0.1582, 0.7176], ["H", "2i", 0.3635, 0.7515, 0.9133], ["H", "2i", 0.3937, 0.9537, 0.0837], ["H", "2i", 0.4152, 0.1343, 0.7429], ["H", "2i", 0.4283, 0.385, 0.9261], ["Sm", "2i", 0.3007, 0.6888, 0.496], ["C", "2i", 0.0217, 0.8007, 0.8186], ["C", "2i", 0.0424, 0.6273, 0.1324], ["C", "2i", 0.073, 0.4833, 0.3416], ["C", "2i", 0.0903, 0.1015, 0.2648], ["C", "2i", 0.1145, 0.7014, 0.0218], ["C", "2i", 0.1618, 0.1215, 0.0326], ["C", "2i", 0.1603, 0.5584, 0.2243], ["C", "2i", 0.2401, 0.9983, 0.235], ["C", "2i", 0.2774, 0.0229, 0.1128], ["C", "2i", 0.3058, 0.6946, -0.0004], ["C", "2i", 0.3535, 0.5572, 0.2048], ["C", "2i", 0.4066, 0.0429, 0.5148], ["C", "2i", 0.4228, 0.62, 0.0911], ["C", "2i", 0.4885, 0.4799, 0.3], ["O", "2i", 0.0178, 0.2132, 0.5733], ["O", "2i", 0.0844, 0.5714, 0.655], ["O", "2i", 0.164, 0.478, 0.4311], ["O", "2i", 0.2652, 0.9584, 0.5345], ["O", "2i", 0.2924, 0.1203, 0.7811], ["O", "2i", 0.335, 0.89, 0.3094], ["O", "2i", 0.4071, 0.1898, 0.517], ["O", "2i", 0.4284, 0.6546, 0.7011], ["O", "2i", 0.4819, 0.4464, 0.6218]], "relaxed_in": "r²SCAN+rVV10", "starting_structure": "a measured one from the Crystallography Open Database"}, "values": {"stable_charges": null, "transition_levels": null, "formation_energy_with_fermi_level_at_valence_band_top_eV": null, "formation_energy_with_fermi_level_in_mid_gap_eV": null}, "ground_state": {"method": "r²SCAN+rVV10", "program": "our DFT code", "energy_above_hull_meV_per_atom": 171, "magnetic_order_without_4f_moments": "none"}, "notes_on_the_results": {"notes": ["Charges from +1 to −1 were calculated, in a supercell of 144 atoms whose images lie 10.7 Å apart. There, at one mean-value k-point, away from Γ, VASP relaxed twelve defect structures with PBEsol, and then, with r²SCAN+rVV10, the best at each charge that the defect held. A relaxation stops, often at its first step in the second functional, once it is predicted to gain under 4 meV more in the first or 8 meV in the second, and that gain is counted. One that runs out of steps may have up to 50 meV left. The size correction (after Kumagai and Oba) uses a static permittivity of 4.2 to 5.8 by axis. Of three sites it is on the one that is lowest at a charge of +1, by 0.45 and 1.60 eV in PBEsol. Its other charges were started only there, and on another site its levels may differ. Of the nine sites that O has, only three were calculated.", "The band edges are HSE06's, by our DFT code, 4.1 eV apart. Aligned by the mean electrostatic potential, HSE06's valence-band top lies 0.39 eV below r²SCAN+rVV10's, and its conduction-band bottom 0.37 eV above r²SCAN+rVV10's, whose gap is 3.30 eV with the supercell's settings. The 4f electrons of Sm are held in the core, so any band edge, level or trapping that they would bring is left out. Unless it is said below, a deep level stays put while those edges move, so its depth changes by that edge's shift.", "The defect's levels aren't settled, since at a charge of −1 a run didn't finish or didn't settle.", "The study goes on without counting those runs of the defect, so none of the numbers below is settled. As the Fermi level rises through the gap, the defect's charge goes from +1 to 0. (+1/0) lies 1.84 eV above the valence-band top and 2.22 eV below the conduction-band bottom: its electron traps itself on and around one C (one with 1 C and 2 O neighbours). That comes from the closed shell's own orbital, counted from the band edge, which avoids the self-interaction that spreads such a carrier. This level moves with that edge, so HSE06's shift is no part of its depth. In our tests an electron that spreads this far over its neighbours came out up to 1 eV deeper than in HSE06, where that charge often wasn't stable.", "At a charge of +1, it has 3 H at 1.84 to 2.22 Å, where O had 3 H at 0.98 to 2.18 Å, and lies 0.4 Å off the site, and one H atom has moved 0.9 Å away from the defect's site. At a charge of 0 the defect has the trapped electron. 26% of its orbital is on one C, with 58% in all on four O and 12% on another C nearby. The first C's 2 bonds to O, of 1.22 to 1.32 Å, lengthen by 0.06 Å, and its bond to C, of 1.53 Å, shortens by 0.12 Å.", "Formation energy, not settled: 1.95 eV with the Fermi level in mid-gap (0.11 eV at the valence-band top and 1.95 eV at the conduction-band bottom), with chemical potentials, counted from the elements at 0 K, of −2.10 eV for Cl and −2.36 eV for O, in equilibrium with elemental C, solid H₂O from the Materials Project, solid (NH₄)₄(CO₃)(HCO₃)₂·H₂O from the Materials Project, solid NH₄Cl from the Materials Project and solid NH₄HCO₃ from the Materials Project. By these energies the crystal can't form from H₂, N₂ and O₂ at 1000 K and 1 bar (−0.71 eV for H, −1.03 eV for N and −1.10 eV for O), so, of the growths that its competing phases allow, the one that needs the least of those gases is taken, whether or not it is the best. The competing phases have Sm only as trivalent, so a real phase with another valence could raise the defect's least cost. These energies put the crystal 171 meV per atom above its competing phases of other formulas, so it is taken as level with them, which narrows the chemical potentials' range or fixes them.", "At a charge of 0 the defect can capture a hole from the valence-band top, which frees 1.84 eV. Its luminescence isn't settled, since its levels aren't, so these numbers are only for information. The atoms then move, by 2.1 amu^½ Å in mass-weighted distance, and give 1.02 eV to phonons, so the emission peaks at 0.82 eV. Of that relaxation, 0.22 eV is the correction for the cell's size, mostly for the ions' polarisation beyond it. The motion and its forces are only those within the cell. By the forces that set off that motion, the phonons' mean energy is 166 meV, and so the Huang–Rhys factor is 6.1. That makes the band 0.97 eV wide at half its height in the cold, and 0.97 eV at 300 K. The two states' parabolas cross 0.16 eV up, which is the classical barrier to capture without light. Any error in HSE06's gap passes into these energies.", "At a charge of −1 at least one starting structure didn't settle, or rearranged the whole cell, and is left out. At a charge of −1 the extra electrons spread widely from each of the search's usual starting structures that settled in PBEsol, whose conduction band lies too low. A DX centre isn't ruled out."], "on_the_method": {"known_error": "Twenty donors' levels were 0.15 eV from measured ones on average, but the seven deeper than 0.1 eV were 0.4 off and the worst 1.4; formation energies were 0.5 eV off for Schottky and Frenkel pairs, nearly all in halides, and a like calculation of neutral oxygen vacancies was 0.8 eV off."}}, "run_times": {"this_property": ["Our DFT code, r²SCAN single point, 2 runs (72 atoms): 28 s (18 k-points) and 67 s (72 k-points) on 16 vCPUs (Intel Xeon).", "Our DFT code, r²SCAN single point with band energies, 4 runs (72 atoms): from 26 s (18 k-points, bands at 15 k-points) to 76 s (18 k-points, bands at 96 k-points) on 16 vCPUs (Intel Xeon), summing to 3.5 min.", "Our DFT code, HSE06 single point with band energies (72 atoms, 12 k-points, bands at 4 k-points): 6.2 min on 32 vCPUs (Intel Xeon).", "Our DFT code, r²SCAN DFPT Γ-point phonons, permittivity and Born charges with their ground state (72 atoms, 18 k-points, 144-point k-mesh for the field's response in a reduced basis): 4.4 h on 16 vCPUs (Intel Xeon).", "pydefect, finite-size charge corrections, 21 runs: 2 to 4 s each on 4 vCPUs, summing to 52 s.", "Its runs, timed or not, include those on the perfect crystal, and any on an element, but not those behind its hull of competing phases."]}}